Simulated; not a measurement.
{"formula": "TaIrSe4", "space_group": "Pmn2_1", "property": "relaxed structure and formation energy", "method": {"name": "r²SCAN+rVV10", "program": "dft", "known_error": "On layered crystals in our tests, it missed measured formation enthalpies by 0.08 eV per atom and volumes by 1.9% on average. Its competing phases and elements may have used any of our builds. Put on one zero, their energies agreed within 0.13 meV per atom in nine of ten, but about one magnetic run in fifty ended in another state."}, "notes": ["A learned potential took the relaxation's first steps, and DFT finished it. No distortion of lower symmetry was looked for, except any that an order of spins or orbitals brings, so the crystal may be unstable against one.", "The values with spin–orbit coupling rest on a further run, with no atom moved. All the others leave it out.", "The hull is built from a list of measured and predicted phases of these elements, in the same method. Most of those were relaxed by a learned potential and then loosely by DFT, which in a few left the potential's cell as it was.", "In our tests the cohesive energies of 22 transition metals missed by 0.4 eV per atom on average, and a compound carries its elements' errors in proportion.", "A label such as Ir1 counts that element's sites, in the structure's order.", "The formation energy is relative to fcc Ir, bcc Ta and trigonal Se.", "Our list of phases has no other structure of this formula, so none was compared."], "caution": "Some of these results are doubtful; see the notes after them.", "structure": {"cell": {"a": 3.6, "b": 11.702, "c": 12.495}, "sites": [["Ir", "2a", 0, 0.0337, 0], ["Ir", "2a", 0, 0.2483, 0.4945], ["Ta", "2a", 0, 0.5509, 1.0028], ["Ta", "2a", 0, 0.7644, 0.4941], ["Se", "2a", 0, 0.062, 0.3943], ["Se", "2a", 0, 0.1839, 0.856], ["Se", "2a", 0, 0.3467, 0.1079], ["Se", "2a", 0, 0.3966, 0.6408], ["Se", "2a", 0, 0.5605, 0.3904], ["Se", "2a", 0, 0.6961, 0.8612], ["Se", "2a", 0, 0.8476, 0.0996], ["Se", "2a", 0, 0.9121, 0.6337]], "relaxed_in": "r²SCAN+rVV10", "before_relaxation": {"source": "a guess, made by putting other elements into another crystal's structure, and relaxing or resizing it with learned potentials", "space_group": "Pmn2_1", "cell": {"a": 3.634, "b": 11.868, "c": 13.685}, "sites": [["Ir", "2a", 0, 0.0322, 0], ["Ir", "2a", 0, 0.256, 0.4884], ["Ta", "2a", 0, 0.546, 0.9964], ["Ta", "2a", 0, 0.77, 0.4936], ["Se", "2a", 0, 0.0652, 0.4034], ["Se", "2a", 0, 0.1811, 0.8682], ["Se", "2a", 0, 0.3431, 0.0941], ["Se", "2a", 0, 0.4035, 0.6214], ["Se", "2a", 0, 0.5672, 0.3965], ["Se", "2a", 0, 0.689, 0.8663], ["Se", "2a", 0, 0.8416, 0.0849], ["Se", "2a", 0, 0.9143, 0.6227]]}}, "values": {"formation_energy_eV_per_atom": -0.748, "energy_above_hull_meV_per_atom": 0, "cohesive_energy_eV_per_atom": 5.21, "band_gap_eV": 0.33, "gap_is_direct": false, "least_direct_gap_eV": 0.37, "density_g_per_cm3": 8.7, "volume_Å3_per_atom": 21.93, "magnetic_order": "none", "formation_energy_with_spin_orbit_eV_per_atom": -0.743, "band_gap_with_spin_orbit_eV": 0.29, "least_direct_gap_with_spin_orbit_eV": 0.29, "dimensions_of_bonding": 2, "is_polar": true, "nearest_neighbours_Å": {"Ta–Se": 2.45, "Ir–Se": 2.49}, "neighbours": {"Ir1 and Ir2": "6 Se at 2.49 to 2.54 Å and 2 Ta at 2.96 to 2.97 Å [IrSe₆ octahedron, angles 83 to 107°]", "Ta1 and Ta2": "6 Se at 2.45 to 2.73 Å and 2 Ir at 2.96 to 2.97 Å [TaSe₆ octahedron, uneven bonds, angles 80 to 109°; more Se from 3.68 Å]", "Se1 and Se7": "3 Ir at 2.49 to 2.51 Å", "Se2 and Se4": "1 Ir at 2.51 to 2.52 Å and 2 Ta at 2.57 Å", "Se3 and Se5": "3 Ta at 2.63 to 2.73 Å", "Se6 and Se8": "1 Ta at 2.45 to 2.46 Å and 2 Ir at 2.54 Å"}, "shortest_distances_of_other_pairs_Å": {"Ir–Ir": 3.6, "Ta–Ta": 3.6}, "lowest_mixture_of_other_formulas": [{"formula": "IrSe2", "space_group": "Pnma", "share_of_atoms": 0.5, "formation_energy_eV_per_atom": -0.414, "structure_is_from": "the Materials Project"}, {"formula": "TaSe2", "space_group": "P6_3/mmc", "share_of_atoms": 0.5, "formation_energy_eV_per_atom": -0.938, "structure_is_from": "the Materials Project"}], "energy_above_that_mixture_meV_per_atom": -72}, "notes_on_the_results": {"notes": ["With a gap as narrow as this crystal's, r²SCAN+rVV10 can put the wrong valley lowest, as it does in Ge.", "Through its 6 Se, each Ir shares edges with 4 Ir and 2 Ta. Through its 6 Se, each Ta shares edges with 2 Ir and 4 Ta.", "The strongest bonds, judged by their lengths, form layers, and the shortest contact between those is Se–Se at 3.64 Å.", "No moments survive from a start with parallel spins.", "The band gap is indirect, from a point near k = (0.06, 0.5, 0) to Γ. At their nearest, the two edges' k-points lie 0.29 Å⁻¹ apart. The least direct gap lies at Γ. Here k is in the reciprocal axes of the conventional cell.", "Spin–orbit coupling changes the gap by at most a third, and on average narrows the direct gaps by under a third of the least one, so the bands are taken not to be inverted by it. Its band edges weren't searched for again with spin–orbit coupling, so its gap with that may be too wide.", "In r²SCAN+rVV10, a gap as narrow as this crystal's is often half the real one, or less."]}, "run_times": {"relaxation_and_ground_state": ["The learned potential PET-MAD, first guess at the structure, which DFT may not use (24 atoms): 12 s on 4 vCPUs (Intel Xeon).", "r²SCAN+rVV10 single point, 3 runs (24 atoms): from 19 s (24 k-points, spin-polarised, light settings) to 27 s (96 k-points) on 16 vCPUs (AMD EPYC), summing to 67 s.", "r²SCAN+rVV10 single point, 2 runs (24 atoms, 24 k-points): 23 s (light settings) and 33 s on 4 vCPUs (AMD EPYC).", "r²SCAN+rVV10 relaxation, 2 runs (24 atoms): 31 s (108 k-points, 2 steps) and 41 s (40 k-points, 8 steps) on 16 vCPUs (AMD EPYC).", "r²SCAN+rVV10 single point with band energies, 2 runs (24 atoms, 60 k-points): 23 s (bands at 11 k-points) and 67 s (bands at 88 k-points) on 16 vCPUs (AMD EPYC).", "r²SCAN+rVV10+SOC single point with band energies (24 atoms, 24 k-points, bands at 13 k-points): 62 s on 16 vCPUs (AMD EPYC).", "Together these used 82 vCPU-minutes."]}}